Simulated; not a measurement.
{"material": "amorphous Si₆₅B₃₅ oxynitride with 55% N", "nominal_atomic_percent": {"B": 14.4, "N": 32.38, "O": 26.49, "Si": 26.73}, "how_its_cells_were_made": "The learned potential PET-MAD-S 1.6 cooled 6 melts of about 100 atoms (starting temperature 3800 to 4300 K) at 100 to 120 K/ps, with its pressure corrected to DFT's, to 45% of their starting temperature, and then to 300 K in a few ps. VASP, in r²SCAN+rVV10 without spin, then relaxed each glass's atoms and volume at 0 K. Springs kept the hot anions from pairing. So fast a quench leaves more disorder than a real glass has, and the composition may really crystallise or unmix.", "cell": "Number 6 of 6. One cell's values scatter about the glass's.", "atoms_in_the_cell": {"B": 15, "N": 33, "O": 27, "Si": 27}, "structure": {"method": "A learned potential's quench, last relaxed in r²SCAN+rVV10 by our DFT code.", "cubic_cell_side_angstrom": 10.405, "positions_angstrom": {"B": [[9.74, 1.27, 1.03], [8.66, 4.53, 4.4], [5.85, 1.52, 1.97], [7.62, 2.41, 0.53], [4.48, 0.3, 9.89], [5.96, 2.09, 9.0], [5.16, 2.16, 6.63], [2.76, 6.09, 2.15], [7.23, 6.29, 9.15], [2.08, 6.9, 4.48], [1.27, 5.32, 7.48], [9.29, 3.46, 2.18], [8.47, 8.39, 6.61], [4.41, 0.22, 5.42], [7.94, 0.27, 5.65]], "N": [[1.4, 9.07, 9.49], [1.7, 1.12, 2.96], [6.21, 2.34, 7.6], [1.07, 1.84, 5.78], [8.37, 3.82, 3.17], [7.33, 2.02, 9.59], [3.42, 7.28, 4.84], [4.58, 1.75, 2.66], [7.55, 9.31, 5.92], [3.1, 3.04, 4.29], [6.5, 2.7, 1.44], [6.7, 7.72, 9.14], [6.71, 0.29, 1.99], [8.53, 6.5, 9.98], [4.69, 7.29, 7.54], [6.74, 5.24, 8.43], [3.79, 2.6, 6.96], [8.5, 1.12, 6.65], [1.72, 6.29, 3.16], [6.19, 6.82, 4.43], [2.3, 5.65, 0.81], [0.13, 1.14, 10.28], [5.72, 4.04, 3.84], [8.98, 2.52, 1.15], [9.65, 0.22, 2.06], [4.87, 8.78, 2.89], [9.68, 2.67, 8.04], [4.66, 1.71, 9.53], [0.35, 0.05, 7.76], [5.28, 1.45, 5.34], [9.92, 5.18, 4.5], [3.66, 7.71, 10.04], [8.73, 7.34, 5.64]], "O": [[8.14, 0.8, 4.36], [0.66, 9.77, 4.22], [7.01, 5.37, 1.64], [0.19, 4.23, 2.16], [2.45, 3.08, 1.39], [9.37, 6.59, 2.2], [4.06, 6.24, 2.47], [0.44, 3.96, 10.13], [4.16, 5.15, 9.01], [7.09, 7.91, 1.32], [7.73, 4.71, 5.39], [5.15, 4.97, 6.28], [1.03, 7.12, 5.32], [3.05, 0.33, 8.05], [2.4, 8.57, 6.91], [3.5, 10.34, 0.37], [4.8, 9.44, 5.99], [1.82, 5.93, 8.56], [1.66, 9.02, 1.68], [10.38, 5.69, 7.19], [9.05, 9.38, 10.03], [1.92, 2.52, 8.82], [8.99, 8.32, 7.84], [3.1, 0.23, 5.06], [5.24, 9.77, 9.26], [7.75, 8.9, 3.35], [1.9, 4.43, 6.6]], "Si": [[3.01, 6.12, 9.66], [8.33, 8.1, 9.32], [2.6, 8.96, 0.29], [1.62, 0.67, 4.63], [5.24, 5.61, 7.82], [0.01, 10.05, 9.44], [8.03, 6.57, 1.19], [10.08, 6.33, 5.75], [6.77, 4.01, 2.48], [6.19, 5.18, 5.06], [0.09, 5.75, 3.02], [0.37, 2.57, 9.31], [7.96, 2.16, 7.93], [1.85, 9.66, 7.94], [7.43, 8.01, 4.75], [0.83, 10.11, 2.58], [6.3, 9.01, 2.2], [5.09, 8.16, 9.02], [8.17, 0.11, 2.92], [3.84, 8.11, 6.31], [1.43, 4.22, 0.93], [10.18, 1.43, 6.9], [4.8, 2.61, 4.15], [3.34, 1.89, 8.42], [2.43, 3.05, 5.9], [4.64, 7.31, 3.6], [2.93, 2.22, 2.69]]}}, "density": {"method": "The volume that VASP's r²SCAN+rVV10 gave after the learned potential's quench.", "known_error": "It was 4% from the measured density (root mean square) in 45 oxide glasses and dense films.", "g_per_cm3": 2.68}, "thermal_conductivity": {"method": "Calculated by the harmonic theory of Allen and Feldman, in r²SCAN+rVV10 without spin, by our plane-wave PAW DFT code. That relaxed the cell's atoms again at its volume, to 0.003 eV/Å, and found its force constants by perturbation theory, at 500 eV and Γ. They were interpolated to 4×4×4 wavevectors, with the long-ranged forces of the Born charges. A mode's diffusivity sums its couplings to the others by the heat flux, and we gave that sum's delta function a Gaussian's standard deviation of 1.9 meV, which is four spacings of the lower half of the modes. The modes have Bose–Einstein statistics, and the structure is frozen at every temperature. Anharmonicity, the long free paths of sound waves, any electrons' heat and a film's interfaces are left out.", "known_error": "It usually reads low, and it failed its check on films. For about 55 bulk oxide glasses at room temperature, it gave a median 0.8 of the measured value, and 0.65 to 1.1 for eight in ten. About a quarter of those were measured as diffusivities, which we multiplied by our own heat capacities. For 19 oxide and nitride films the median was 0.8 too, but that range was 0.5 to 1.6, and it predicted the changes between one laboratory's films no better than assuming none. In–Zn and In–Ga–Zn oxides read 0.45 to 0.75, and no oxide of Hf or Zr could be checked. Other temperatures are nearly unchecked, and the cold values can be much lower still, as Si₃N₄'s was at 100 K.", "cautions": ["Some of these results are doubtful; see the notes after them."], "at_300_k_w_per_m_k": 1.05, "along_x_y_and_z_at_300_k_w_per_m_k": [1.2, 0.83, 1.12], "by_temperature_w_per_m_k": {"100 K": 0.419, "150 K": 0.64, "200 K": 0.812, "250 K": 0.945, "300 K": 1.05, "400 K": 1.2, "500 K": 1.3, "600 K": 1.36}, "notes_on_the_results": {"cautions": ["In this cell, halving or doubling the Gaussian changes the value at 100 K by 12%."]}}, "dielectric_response": {"method": "Perturbation theory in r²SCAN+rVV10 by our DFT code, on a shifted 2×2×2 mesh, with the ions' part from the harmonic modes at Γ. One soft mode can dominate that part in a cell.", "known_error": "These weren't themselves checked against measurements. In 356 oxide cells both constants were a median 2% above those of a method in VASP, whose static constant erred by about 25% against measured oxides. That one was 1.6 to 1.8 times too high for five of nine films with much La or Zr, and only 0.4 to 0.6 of the four highest measured constants, those of Nb₂O₅, SrTa₂O₆, LaLuO₃ and a bismuth borate.", "electronic_dielectric_constant": 3.23, "static_dielectric_constant": 5.91, "mean_born_charges_e": {"B": 2.15, "N": -2.12, "O": -1.85, "Si": 3.25}}, "run_times": ["r²SCAN+rVV10 relaxation, perturbation theory with a field and Allen–Feldman sums in our DFT code (102 atoms): 409 s on 16 vCPUs (AMD EPYC)."]}